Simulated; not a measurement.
{"formula": "Na3In3SnS8", "space_group": "R-3m", "property": "spin–orbit splittings at the band edges", "method": {"name": "r²SCAN with spin–orbit coupling", "program": "dft", "known_error": "In our tests on 11 semiconductors with no atom heavier than tellurium, r²SCAN's split-off energies were typically 5% under the measured ones (in Carrier and Wei, arXiv:cond-mat/0403409), while its gaps are usually too narrow, and its spin splittings have had only one test against measurement (Sakano et al., arXiv:1205.3005)."}, "notes": ["The bands, and so the gap, were made self-consistent with spin–orbit coupling, with no atom moved.", "The crystal has an inversion, which with time reversal keeps every level twofold, so no band's spins are split.", "Coordinates of k are in the reciprocal axes of the conventional cell.", "The remaining notes are on the crystal's structure and ground state.", "The gap in r²SCAN is typically 20 to 30% too narrow, by our tests."], "values": {"r²SCAN_gap_without_the_coupling_eV": 1.93, "r²SCAN_gap_with_the_coupling_eV": 1.93, "valence_top_at": "near k = (0.29, 0, 1.04)", "conduction_bottom_at": "Γ", "valence_spin_splitting_meV": 0, "valence_spin_splitting_coefficient_α_eV_Å": 0, "conduction_spin_splitting_meV": 0, "conduction_spin_splitting_coefficient_α_eV_Å": 0}, "structure": {"cell": {"a": 7.568, "c": 20.202}, "sites": [["Na", "9d", 0.5, 0, 0.5], ["In", "9e", 0.5, 0, 0], ["Sn", "3a", 0, 0, 0], ["S", "6c", 0, 0, 0.261], ["S", "18h", 0.1627, 0.8373, 0.0719]], "relaxed_in": "r²SCAN", "starting_structure": "a calculated one from the Alexandria database"}, "ground_state": {"method": "r²SCAN", "program": "dft", "energy_above_hull_meV_per_atom": 0, "magnetic_order": "none"}, "notes_on_the_results": {"notes": ["Without the coupling, neither edge is a threefold level that lies clear of the other bands, so no split-off energy is given."]}, "run_times": {"this_property": ["r²SCAN+SOC single point with band energies (15 atoms, 3×3×3 k-mesh, with a search for the band edges over many further k-points): 12 s on 16 vCPUs (Intel Xeon)."]}}